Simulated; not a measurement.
{"defect": "interstitial H", "place": "5.8 Å into the GaN from interface 2, GaN(1-100) under Si₃N₄", "stack": "Si₃N₄ on GaN(1-100)", "series": ["interstitial H in a stack of Si₃N₄ on GaN(1-100), by its depth at interface 2, GaN(1-100) under Si₃N₄"], "model": "The clean cell has 298 atoms and is 12.7 × 10.4 Å in the plane. It repeats 13 Å of GaN and 11 Å of amorphous Si₃N₄, with no vacuum. In the plane the GaN has r²SCAN's lattice constant (a = 3.184 Å). The film is one small, fully bonded network of about 2.8 g/cm³, which stands in for the glass. 10% of its atoms are H, which its band edges and permittivity leave out. Each face has seven Ga–N and seven N–Si bonds to the film. In r²SCAN the highest filled level, which lies mostly on N in the film, is 0.8 eV over the channel's valence edge. One H bridges Ga and Si. The cell is one of 48 networks that were annealed by switching bonds under a model of springs, with 18 H atoms on chosen sorts of site. The learned potential PET-MAD relaxed the lowest, and r²SCAN chose among eight for a low energy, a clean gap, a small field in the channel and a usual density. The cell was aged until 47 anneals and pushes with PET-MAD proposed nothing that r²SCAN put 0.01 eV lower. r²SCAN then relaxed its atoms and its period. A real interface has many local structures, and this is only one.", "method": "Plane-wave PAW DFT in our DFT code, with waves that fade out about a cutoff of 510 eV and end at 561, the one k-point (¼, ¼, ¼) and 0.01 eV of Gaussian smearing. The meta-GGA r²SCAN and the screened hybrid HSE06 each relaxed all the atoms, at a fixed lattice. The learned potential PET-MAD, which knows no charge, relaxed 74 starts near this site and proposed 32 forms. Rough neutral single points, and then the relaxed states' orbitals, suggested which charges could be stable with the Fermi level between about 0.0 and 3.5 eV on HSE06's scale below. No charge past ±4 was tried, nor past ±2 in a cell that differs from the clean one only by an O atom or an added H. r²SCAN relaxed the likeliest forms, and some that were built by rule, with the charge +1, 0 or −1. In each charge that it held, it also relaxed any new form among the lowest two that another learned potential found from those forms and 32 or more distortions. That search had two rounds, whose starts and forms are counted together, repeats included. The second had more and other distortions, and handed up to twice as many forms to r²SCAN. HSE06 relaxed the lowest of them and further starts, with the charge +1, 0 or −1. Each charge's lowest state was then solved again, in every functional, with a free spin and a search for lower electronic states. A charge counts only if it stays at the defect. Its periodic images are removed by this study's own solution of Komsa and Pasquarello's model, with a Gaussian charge and a fitted dipole between layers of calculated permittivity, lined up at the far atoms. As a check, HSE06 relaxed each state again in a cell of twice the area, without that search. A layer's band edges are calculated apart, in the same functional on a k-mesh, and lined up by the potential at its inner atoms. They are the bulk material's, and lack a thin layer's confinement, though a monolayer's are those of the lone sheet. A crystal's have r²SCAN's shift from spin–orbit coupling, which nothing else has, and a glass's lie in the tails of its bands. No energy has vibrations or temperature.", "known_errors": "Against 10 measured levels of dangling bonds at Si and SiC under SiO₂, HSE06 was 0.58 eV off on average (28% of the gap). That failed our check, as it did no better between like cases than predicting no change. On Si its +1/0 levels were on average 0.31 eV too low (28%), and its 0/−1 levels 0.13 eV too high (12%). On SiC those of a C adatom over a second-layer C, which may not be the measured centre, were 2.01 eV too high (62%). On the hollow site, which was tried afterwards, its +1/0 level was 0.43 eV too low (13%), and its 0/−1 level 0.92 eV too high (28%). Against 46 measured levels of main-group defects in bulk crystals, placed in the middle of such stacks' channels, HSE06 gave a value for 43, and was 0.13 eV off on average (7% of the gap). That missed our marks, but beat predicting no change between like cases. Against 24 measured levels of transition metals placed likewise, HSE06 was 0.18 eV off on average (13% of the gap). That passed our check. Against 9 measured levels in insulators, which are less surely assigned, HSE06 gave a value for 7, and was 0.54 eV off on average (8% of the insulator's calculated gap), mostly too low. That missed our marks, but beat predicting no change between like cases. Against 36 measured valence offsets at insulators, HSE06 was 0.73 eV off on average (36% of their size), mostly too low. That missed our marks, but beat predicting no change between like cases. HSE06's isotropic hyperfine couplings were a median of 22% from 9 measured ones. That missed our marks, but beat predicting no change between like cases. At the nitride's K centre (a dangling bond on Si with three N behind it), HSE06 had the neutral's spin on that Si, as measured, at 6 of 6 sites, and the measured negative U at 2 of 6 sites (with no value at 1). The mean of its two levels was 1.22 eV too low (27% of the gap). This is no independent check. A 4×4 k-mesh moved r²SCAN's formation energies of seven defects by up to 0.03 eV (about 1%) in a stack on Si that is 12 Å wide, and a Si vacancy's by 0.18 eV (about 5%) in one of 11 Å. The search for forms had one round unless the method says two, and it can miss a lower one, above all in a glass. After one round, a harder search put some charge over 0.1 eV lower in r²SCAN in 18 of 70 random defects, by 0.55 eV on average (19% of those formation energies) and up to 1.3. After two, a third round did so in 8 of 50 others, by 0.47 eV on average (23% of those formation energies) and up to 1.0. A state with fewer than two unpaired electrons had our DFT code's light search for lower electronic states, and its standard one lowered none of 180 such states. In 139 defects, VASP's r²SCAN levels on the same structures differed by 0.02 eV on average (0.8% of the first layer's HSE06 gap).", "notes": ["In HSE06's charge 0 the H is no atom or hydride, but still a proton on an anion, and each electron beyond charge +1 lies on the stack's own atoms beside it.", "In HSE06 the valence band of amorphous Si₃N₄ reaches into the gap of GaN, to 0.96 eV, so a level or a Fermi level under that lies in that band.", "At a level outside the gap of GaN, one of the two charges would in time give its carrier to those bands. It stays at the defect here, since this thin cell's gap is wider or its own atoms hold it."], "conventions": "Edges, levels and orbitals count from each functional's own valence edge of GaN, where that layer comes nearest to the defect. A formation energy has the Fermi level there, and exchanges atoms with H₂ molecules. Atoms keep their numbers in the clean stack. The near atoms' places count from the defect's centre, with z across the layers. Each is at its periodic image nearest that, so a bond may cross the cell's edge. An IAO charge is an atom's charge in our DFT code's intrinsic atomic orbitals. A distortion includes any shift of whole layers against each other, which so small a cell can exaggerate.", "band_edges_eV": {"HSE06": {"GaN": {"valence": 0.0, "conduction": 3.21}, "amorphous Si₃N₄": {"valence": 0.96, "conduction": 5.41}}, "HISS": {"GaN": {"valence": 0.0, "conduction": 4.06}, "amorphous Si₃N₄": {"valence": 0.9, "conduction": 6.18}}, "TASK": {"GaN": {"valence": 0.0, "conduction": 3.11}, "amorphous Si₃N₄": {"valence": 1.03, "conduction": 5.54}}, "r²SCAN": {"GaN": {"valence": 0.0, "conduction": 2.36}, "amorphous Si₃N₄": {"valence": 1.02, "conduction": 4.57}}, "G₀W₀ from HSE06, in the bulk crystal, on HSE06's scale, with no like correction to the defect's levels": {"known_error": "G₀W₀'s edges aren't shown to be better than the hybrids'. It has no vertex terms or vibrations, its gap of Si is 1.41 eV, or 26% over the 1.12 measured at room temperature, and a start from r²SCAN made seven crystals' gaps 6 to 15% narrower.", "GaN": {"valence": -0.8, "conduction": 3.11}}}, "lowest held charges as the Fermi level rises through the gap of GaN": {"HSE06": ["+1", "−1"], "HISS": ["+1", "−1"], "TASK": ["+1", "−1"], "r²SCAN": ["+1", "−1"]}, "charge_transition_levels": [{"charges": "+1/0", "eV": {"HSE06": 3.52, "HISS": 4.0, "TASK": 3.29, "r²SCAN": 2.85}, "against GaN": {"over the conduction edge": ["HSE06", "TASK", "r²SCAN"], "in the gap": ["HISS"]}, "in_HSE06": {"both_charges_can_be_the_lowest": false, "mass_weighted_distortion_angstrom_root_u": 7.1, "note": "The two charges differ in their bonds, so the distortion and any relaxation energy include that rebonding, which may have a barrier.", "from the edges of GaN, eV": {"over_valence": 3.52, "under_conduction": -0.31}, "from the edges of amorphous Si₃N₄, eV": {"over_valence": 2.55, "under_conduction": 1.89}, "at the fixed atoms of charge 0": {"vertical_level_eV": 2.5, "relaxation_energy_eV": 1.02}, "eV in a cell of twice the area": 3.53}}, {"charges": "+1/−1", "eV": {"HSE06": 2.79, "HISS": 3.26, "TASK": 2.36, "r²SCAN": 2.18}, "against GaN": {"in the gap": ["HSE06", "HISS", "TASK", "r²SCAN"]}, "in_HSE06": {"both_charges_can_be_the_lowest": true, "mass_weighted_distortion_angstrom_root_u": 7.4, "note": "The two charges differ in their bonds, so the distortion and any relaxation energy include that rebonding, which may have a barrier.", "from the edges of GaN, eV": {"over_valence": 2.79, "under_conduction": 0.42}, "from the edges of amorphous Si₃N₄, eV": {"over_valence": 1.83, "under_conduction": 2.62}, "eV in a cell of twice the area": 2.79}}, {"charges": "0/−1", "eV": {"HSE06": 2.07, "HISS": 2.52, "TASK": 1.42, "r²SCAN": 1.51}, "against GaN": {"in the gap": ["HSE06", "HISS", "TASK", "r²SCAN"]}, "in_HSE06": {"both_charges_can_be_the_lowest": false, "mass_weighted_distortion_angstrom_root_u": 6.0, "note": "The two charges differ in their bonds, so the distortion and any relaxation energy include that rebonding, which may have a barrier.", "from the edges of GaN, eV": {"over_valence": 2.07, "under_conduction": 1.15}, "from the edges of amorphous Si₃N₄, eV": {"over_valence": 1.1, "under_conduction": 3.34}, "at the fixed atoms of charge −1": {"vertical_level_eV": 1.11, "relaxation_energy_eV": 0.95}, "eV in a cell of twice the area": 2.06}}], "U = E(q+1) + E(q−1) − 2E(q), in eV, by q": {"0": {"HSE06": -1.45, "HISS": -1.48, "TASK": -1.87, "r²SCAN": -1.34}}, "charge_states": [{"charge": "+1", "formation_energy_eV": {"HSE06": -0.61, "HISS": -1.04, "r²SCAN": -0.01}, "in_HSE06": {"net_spin_moment_mu_B": 0, "atoms": [{"atom": "H299", "bonds_angstrom": {"N67": 1.005, "Ga65": 1.936}, "bond_angles_degrees": [167.2], "iao_charge": 0.24}, {"atom": "Ga65", "bonds_angstrom": {"N50": 1.889, "N83": 1.89, "N84": 1.893, "H299": 1.936}, "bond_angles_degrees": [84.7, 87.5, 94.9, 116.7, 120.9, 122.3], "iao_charge": 0.86, "iao_charge_in_the_clean_stack": 0.85}, {"atom": "N67", "bonds_angstrom": {"H299": 1.005, "Ga85": 1.963, "Ga86": 1.964, "Ga51": 1.967}, "bond_angles_degrees": [98.4, 101.2, 108.9, 114.3, 115.2, 116.1], "iao_charge": -0.79, "iao_charge_in_the_clean_stack": -0.85}], "new_bonds_angstrom": {"Ga65–H299": 1.94, "N67–H299": 1.01}, "broken_bonds_angstrom": {"Ga65–N67": 2.93}, "largest_move_of_a_host_atom_angstrom": {"within 5 Å": 0.7, "beyond": 0.04}, "included_correction_for_periodic_images_eV": 0.1, "near_atoms_angstrom": {"N67": [-0.04, 0.09, 0.5], "H299": [0.0, -0.91, 0.62], "Ga51": [-0.05, 0.5, -1.43], "Ga86": [1.61, 0.55, 1.47], "Ga85": [-1.69, 0.52, 1.46], "N52": [-0.07, 2.45, -1.3], "N36": [1.54, -0.18, -2.33], "N35": [-1.66, -0.2, -2.26], "Ga65": [-0.04, -2.84, 0.43], "Ga69": [-0.06, 3.08, 0.53], "N68": [3.12, -0.16, 0.5], "N50": [-0.02, -2.82, -1.46], "N88": [1.54, 2.49, 1.46], "N76": [-3.24, -0.18, 0.52], "N87": [-1.66, 2.46, 1.45], "Ga57": [3.12, 0.46, -1.35], "N84": [1.57, -2.8, 1.42], "Ga63": [-3.25, 0.45, -1.32], "N83": [-1.65, -2.82, 1.42]}}, "change of HSE06's formation energy in a cell of twice the area, eV": -0.01, "higher_forms_without_the_electronic_search": {"HSE06": [{"eV_higher": 0.09, "net_spin_moment_mu_B": 0, "new_bonds_angstrom": {"N67–H299": 1.03}}], "r²SCAN": [{"eV_higher": 0.04, "net_spin_moment_mu_B": 0, "new_bonds_angstrom": {"Ga51–H299": 1.88, "N67–H299": 1.01}, "broken_bonds_angstrom": {"Ga51–N67": 2.8}}, {"eV_higher": 0.09, "net_spin_moment_mu_B": 0, "new_bonds_angstrom": {"N67–H299": 1.03}}]}}, {"charge": "0", "formation_energy_eV": {"HSE06": 2.91, "HISS": 2.96, "r²SCAN": 2.84}, "in_HSE06": {"net_spin_moment_mu_B": 1, "atoms": [{"atom": "H299", "bonds_angstrom": {"N67": 1.049, "Ga51": 1.799}, "bond_angles_degrees": [176.3], "iao_charge": 0.2}, {"atom": "Ga51", "bonds_angstrom": {"H299": 1.799, "N35": 1.948, "N36": 1.954, "N52": 1.96}, "bond_angles_degrees": [98.4, 102.4, 103.9, 114.8, 116.4, 117.0], "iao_charge": 0.61, "iao_charge_in_the_clean_stack": 0.86}, {"atom": "N67", "bonds_angstrom": {"H299": 1.049, "Ga85": 1.92, "Ga86": 1.927, "Ga65": 1.935}, "bond_angles_degrees": [95.7, 96.8, 99.7, 118.1, 118.2, 118.9], "iao_charge": -0.82, "iao_charge_in_the_clean_stack": -0.85}], "new_bonds_angstrom": {"Ga51–H299": 1.8, "N67–H299": 1.05}, "broken_bonds_angstrom": {"Ga51–N67": 2.85}, "largest_move_of_a_host_atom_angstrom": {"within 5 Å": 0.54, "beyond": 0.06}, "hirshfeld_spins": {"Ga51": 0.3, "N67": 0.16, "H299": 0.08, "N36": 0.07}, "hyperfine_couplings_MHz": [{"atom": "Ga51", "isotope": "Ga-69", "isotropic": 2071.4, "principal_values": [1971.1, 1971.5, 2271.5]}, {"atom": "H299", "isotope": "H-1", "isotropic": -52.1, "principal_values": [-94.0, -93.1, 30.6]}, {"atom": "N67", "isotope": "N-14", "isotropic": 72.8, "principal_values": [63.4, 63.4, 91.5]}, {"atom": "N36", "isotope": "N-14", "isotropic": 41.1, "principal_values": [38.2, 38.3, 46.9]}], "localised_orbitals": [{"eV": 2.79, "spin": "up", "filling": 1.0, "share_on_the_near_atoms": 0.81, "largest_shares": {"H299": 0.22, "Ga51": 0.2, "N67": 0.13, "N52": 0.07}}], "included_correction_for_periodic_images_eV": 0.0, "near_atoms_angstrom": {"H299": [0.0, 0.0, 0.0], "N67": [-0.04, -0.36, 0.99], "Ga51": [-0.03, 0.56, -1.71], "Ga86": [1.61, 0.45, 1.56], "Ga65": [-0.03, -2.24, 0.54], "Ga85": [-1.7, 0.43, 1.54], "N52": [-0.07, 2.49, -1.37], "N35": [-1.7, -0.19, -2.37], "N36": [1.61, -0.17, -2.47], "Ga69": [-0.06, 3.01, 0.5], "N50": [-0.02, -2.73, -1.38], "N68": [3.12, -0.18, 0.5], "N88": [1.53, 2.39, 1.45], "N87": [-1.65, 2.38, 1.45], "N76": [-3.23, -0.2, 0.52], "Ga57": [3.1, 0.47, -1.36], "Ga63": [-3.22, 0.46, -1.32]}}, "change of HSE06's formation energy in a cell of twice the area, eV": 0.0, "higher_forms_without_the_electronic_search": {"HSE06": [{"eV_higher": 0.08, "net_spin_moment_mu_B": 1}], "r²SCAN": [{"eV_higher": 0.05, "net_spin_moment_mu_B": 1}]}}, {"charge": "−1", "formation_energy_eV": {"HSE06": 4.97, "HISS": 5.49, "r²SCAN": 4.35}, "in_HSE06": {"net_spin_moment_mu_B": 0, "atoms": [{"atom": "H299", "bonds_angstrom": {"Ga65": 1.824, "Ga66": 1.839, "Ga34": 1.869}, "bond_angles_degrees": [108.1, 108.4, 109.6], "iao_charge": -0.25}], "new_bonds_angstrom": {"Ga34–H299": 1.87, "Ga65–H299": 1.82, "Ga66–H299": 1.84}, "largest_move_of_a_host_atom_angstrom": {"within 5 Å": 0.13, "beyond": 0.08}, "localised_orbitals": [{"eV": 1.41, "spin": "both", "filling": 1.0, "share_on_the_near_atoms": 0.81, "largest_shares": {"H299": 0.36, "N55": 0.08, "N84": 0.07, "N50": 0.07}}], "included_correction_for_periodic_images_eV": 0.1, "near_atoms_angstrom": {"N67": [-0.08, -0.14, 0.51], "Ga51": [-0.04, 0.43, -1.36], "Ga86": [1.54, 0.45, 1.42], "Ga65": [0.08, -2.11, 0.39], "H299": [1.56, -1.47, -0.46], "Ga85": [-1.66, 0.45, 1.43], "N52": [-0.07, 2.39, -1.3], "N35": [-1.67, -0.22, -2.26], "N36": [1.55, -0.15, -2.38], "Ga69": [-0.06, 3.03, 0.53], "N50": [-0.1, -2.84, -1.46], "N88": [1.53, 2.41, 1.45], "N68": [3.17, -0.13, 0.53], "N87": [-1.66, 2.4, 1.45], "N76": [-3.25, -0.2, 0.52], "Ga57": [3.1, 0.44, -1.34], "Ga34": [1.6, -2.12, -2.21], "Ga63": [-3.24, 0.43, -1.31], "Ga66": [3.04, -2.1, 0.42]}}, "change of HSE06's formation energy in a cell of twice the area, eV": -0.01, "higher_forms_without_the_electronic_search": {"r²SCAN": [{"eV_higher": 0.08, "net_spin_moment_mu_B": 0, "new_bonds_angstrom": {"Ga66–H299": 1.83, "Ga101–H299": 1.8, "Ga102–H299": 1.83}}, {"eV_higher": 1.69, "net_spin_moment_mu_B": 0, "new_bonds_angstrom": {"Ga51–H299": 1.77, "N67–H299": 1.07}, "broken_bonds_angstrom": {"Ga51–N67": 2.84}}]}}], "agreement_of_the_functionals": {"formation_energies_of_one_sign": "3 of 3"}, "run_times": ["r²SCAN relaxation in our DFT code (298 atoms): 88 s on 16 vCPUs (AMD EPYC).", "search of the defect's forms with the learned potential PET-MAD, 2 runs (299 atoms): 513 to 576 s each on 16 vCPUs (AMD EPYC).", "r²SCAN single point with a search for lower states in our DFT code (298 atoms): 146 s on 16 vCPUs (AMD EPYC).", "r²SCAN rough single points on the proposed forms in our DFT code, 8 runs (299 atoms): 141 to 230 s each on 16 vCPUs (AMD EPYC 9755, Intel Xeon 6975P-C).", "r²SCAN relaxation in our DFT code, 22 runs (299 atoms): 12 to 23 s each on one H100.", "relaxations with a learned potential, and not DFT, 6 runs (299 atoms): 8 to 16 s each on one shared H100.", "r²SCAN single point with a search for lower states in our DFT code, 3 runs (299 atoms): 12 to 22 s each on one H100.", "HSE06 relaxation in our DFT code (298 atoms): 22 s on one H200.", "HSE06 single point with a search for lower states in our DFT code (298 atoms): 43 s on one H200.", "HSE06 relaxation in our DFT code, 8 runs (299 to 597 atoms): 18 to 92 s each on one H100.", "HSE06 single point with a search for lower states in our DFT code, 5 runs (299 atoms): 41 to 69 s each on one H100.", "HISS single point with a search for lower states in our DFT code, 3 runs (299 atoms): 58 to 90 s each on one H100.", "HISS single point with a search for lower states in our DFT code (298 atoms): 59 s on one H200.", "TASK single point with a search for lower states in our DFT code, 3 runs (299 atoms): 13 to 23 s each on one H100.", "TASK single point with a search for lower states in our DFT code (298 atoms): 153 s on 16 vCPUs (AMD EPYC).", "HSE06 relaxation in our DFT code (596 atoms): 509 s on 60 vCPUs (AMD EPYC)."]}